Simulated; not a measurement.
{"formula": "Ba2Cu(BO3)2", "space_group": "C2/m", "property": "refractive index and optical absorption", "method": {"name": "r²SCAN by independent particles, moved to HSE06's gap, without excitons, local fields, phonons or spin–orbit coupling", "program": "our DFT code", "known_error": "We have no test on magnets, and in our tests on 54 other crystals with direct gaps over 1.2 eV, it missed the refractive index measured below the gap by 3% on average."}, "notes": ["The onsets share the error of HSE06's gap. In our tests on nine magnetic oxides of copper, HSE06's gap was always wider than the measured one, by 1.4 eV on average.", "The remaining notes are on the crystal's structure and ground state.", "r²SCAN can choose the wrong magnetic order, or give one to a crystal that really has none."], "caution": "Some of these results are doubtful; see the notes after them.", "values": {"refractive_index_at_long_wavelengths": 1.8, "electronic_permittivity": 3.23, "refractive_index_at_589_nm": 1.84, "refractive_index_at_589_nm_by_polarisation": {"at 27° from a": 1.75, "at 52° from c": 1.77, "along b": 1.99}, "birefringence_at_long_wavelengths": 0.183, "birefringence_at_589_nm": 0.241, "abbe_number": 24, "onset_of_direct_absorption_at_1_per_μm_eV": 3.95, "onset_above_band_gap_eV": 0.08, "onset_of_direct_absorption_at_10_per_μm_eV": 3.95, "direct_absorption_at_589_nm_per_μm": 0, "efficiency_of_an_ideal_solar_cell_0.5_μm_thick_by_direct_absorption_percent": 0.0}, "structure": {"cell": {"a": 10.695, "b": 5.044, "c": 6.171, "beta": 115.59}, "sites": [["Ba", "4i", 0.1945, 0, 0.6961], ["Cu", "2a", 0, 0, 0], ["B", "4i", 0.4816, 0, 0.2233], ["O", "4i", 0.3447, 0, 0.1709], ["O", "8j", 0.0561, 0.2644, 0.255]], "relaxed_in": "r²SCAN", "starting_structure": "a calculated one from the Alexandria database"}, "ground_state": {"method": "r²SCAN", "program": "our DFT code", "energy_above_hull_meV_per_atom": 6, "magnetic_order": "antiferromagnetic"}, "repeats": [{"of": "an absorption spectrum", "report": ["Optical spectrum by independent particles, in VASP with r²SCAN, on the structure that r²SCAN relaxed in our DFT code, without excitons, local fields, phonons or spin–orbit coupling. It takes from our DFT code what the highest bands add to ε₁. VASP's own direct gap at our DFT code's k-point is 1.80 eV, against 1.80 in our DFT code. VASP's spectrum is moved to the first run's gaps in HSE06, which weren't repeated here.", "It gives: photon energy at which absorption reaches 1 per μm, 3.95 eV; height of the onset of absorption above the band gap, 0.08 eV; absorption coefficient at 589 nm, 0.00 per μm; spread of the onset of absorption between polarisations, 1.33 eV; refractive index at 589 nm, 1.84; birefringence at 589 nm, 0.239; electronic permittivity by independent particles, 3.24; Abbe number, 24.4; long-wave birefringence by independent particles, 0.182; limiting solar efficiency of a film 500 nm thick, 0.0%.", "Its Kane energy, 0.61 eV, doesn't describe the edge, since other k-points absorb strongly just above the gap."]}], "notes_on_the_results": {"notes": ["Every transition is moved up by 2.15 eV, which makes the least direct gap 3.95 eV, as in HSE06. The band gap in HSE06 is 3.87 eV, and without phonons nothing is absorbed between the two.", "The transition across r²SCAN's least direct gap is weak: its Kane energy 2|p|²/m is 0.61 eV, as a mean over polarisations. No transition at that point up to 3.0 eV higher has a mean Kane energy of 1 eV. But absorption is strong just above that gap, so the transition across the least direct gap doesn't describe the edge.", "Some polarisation reaches 1 per μm at 3.95 eV, and at 5.31 eV all of them do, a spread of 1.36 eV. The first polarisation lies along b and the last at 12° from a, 90° apart. In between, the strongest absorption falls back to 0.86 per μm, at 4.50 eV.", "Up to 11 eV, the mean ε₂, smoothed, has peaks of 0.42 at 4.7 eV, 0.63 at 5.4 eV and 0.85 at 7.0 eV.", "The shift exceeds the gap that it corrects, so the strength of the absorption near the edge is uncertain. Where that absorption is strong, the index is uncertain too, even at long wavelengths. In a magnet one shift for all transitions is crude, and those within an ion's own shell, which colour many such crystals, are missing. Local fields, which are strong in a molecule or a molecular ion, would lower the index most along its bonds, and can halve the birefringence.", "The remaining notes are on the crystal's structure and ground state.", "The crystal lies 6 meV per atom above another structure of this formula, one from the Materials Project in space group Pnma.", "Without a U, the gap in r²SCAN of a compound with moments on an open d shell can be several times too narrow."]}, "run_times": {"this_property": ["Our DFT code, HSE06 single point with band energies (22 atoms, 24 k-points, bands at 5 k-points, spin-polarised): 54 s on 16 vCPUs (AMD EPYC).", "Our DFT code, r²SCAN single point with independent-particle optics, 2 runs (22 atoms, 144 k-points, spin-polarised): 88 s (1 k-point for the optics, 52 empty bands) and 23 min (85 empty bands) on 16 vCPUs (AMD EPYC).", "Together these used 6.7 vCPU-hours."]}}